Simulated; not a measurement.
{"formula": "Ag3Au5", "space_group": "Cmmm", "property": "Mössbauer parameters", "of": {"nucleus": "197Au"}, "method": {"name": "r²SCAN", "program": "dft", "known_error": "Those of linear gold(I) were 11 to 38% too small, and those of square-planar gold(III) up to 1.9 mm/s off, most of all where the measured one is near zero."}, "notes": ["Spin–orbit coupling is left out, which can move the gradients at and beside Au. In our tests it moved some heavy elements' by next to nothing, and Bi's in Bi₂Se₃ by over half."], "structure": {"cell": {"a": 8.173, "b": 8.263, "c": 4.121}, "sites": [["Ag", "2a", 0, 0, 0], ["Ag", "4h", 0.2491, 0, 0.5], ["Au", "2b", 0.5, 0, 0], ["Au", "4e", 0.25, 0.25, 0], ["Au", "4j", 0, 0.2492, 0.5]], "relaxed_in": "r²SCAN", "starting_structure": "a calculated one from the Alexandria database"}, "values": {"sites": {"Au1": {"isomer_shift_mm_per_s": null, "quadrupole_splitting_mm_per_s": -0.56, "Vzz_1e21_V_per_m2": -4.88, "asymmetry": 0.73, "Vzz_axis": "along b"}, "Au2": {"isomer_shift_mm_per_s": null, "quadrupole_splitting_mm_per_s": 0.58, "Vzz_1e21_V_per_m2": 4.98, "asymmetry": 0.77, "Vzz_axis": "at 25° to its shortest bond (to Ag)"}, "Au3": {"isomer_shift_mm_per_s": null, "quadrupole_splitting_mm_per_s": 0.45, "Vzz_1e21_V_per_m2": 3.91, "asymmetry": 0.76, "Vzz_axis": "along b"}}}, "ground_state": {"method": "r²SCAN", "program": "dft", "energy_above_hull_meV_per_atom": 1, "magnetic_order": "none"}, "notes_on_the_results": {"notes": ["The parameters are for atoms at rest. Velocities are for the γ ray of 77.3 keV. The splitting has the sign of eQVzz, for the ground level's tabulated quadrupole moment Q of +547 mb (Stone, IAEA, INDC(NDS)-0833, 2021). A site's number counts its element's sites in the structure's order.", "At Au1 the isomer shift comes out as −0.06 mm/s.", "At Au2 the isomer shift comes out as +0.24 mm/s.", "At Au3 the isomer shift comes out as +0.25 mm/s.", "By Löwdin's projections in the DFT code, Au1's d orbitals hold 9.79 electrons, and dxy + dx²−y² − (dxz + dyz)/2 − dz² is +0.01, with z along the axis of Vzz; Au2's d orbitals hold 9.79 electrons, and dxy + dx²−y² − (dxz + dyz)/2 − dz² is −0.01, with z along the axis of Vzz; Au3's d orbitals hold 9.79 electrons, and dxy + dx²−y² − (dxz + dyz)/2 − dz² is −0.01, with z along the axis of Vzz. These counts move charge from anions to cations, so they compare only between sites with like neighbours, and to about 0.03 electron. A positive imbalance makes Vzz more positive, but uneven p orbitals, which aren't counted, often outweigh it.", "The isomer shift is against a source in Pt, from the density at the nucleus by a straight line that is fitted to the measured shifts of 12 sites. It misses those by nearly a fifth of their range, so the shift isn't given as a value."]}, "run_times": {"this_property": ["r²SCAN single point with electric field gradients (8 atoms, 2,744 k-points): 85 s on 4 vCPUs (Intel Xeon).", "r²SCAN single point with electric field gradients on a coarser k-mesh as a check (8 atoms, 1,280 k-points): 1.7 min on 4 vCPUs (Intel Xeon).", "r²SCAN single point (8 atoms, 576 k-points): 39 s on 4 vCPUs (AMD EPYC).", "Together these used 15 vCPU-minutes."]}}